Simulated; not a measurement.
{"formula": "SnVTe4", "space_group": "C2/m", "property": "one free layer's structure and bands, and the energy to peel it off the crystal", "method": {"name": "r²SCAN+rVV10", "program": "dft", "known_error": "Layers with moments or a Hubbard U are all but untested against measurement, and in our tests of r²SCAN+rVV10 on others its exfoliation energies lay within the wide scatter of measurements for three crystals and 35% under the one measurement for a fourth, and of gapless layers only graphene has been compared, whose work function it put 0.3 eV too low."}, "notes": ["Energies are for each Å² that the layer has in the crystal.", "The layer's values leave out spin–orbit coupling.", "The free layer keeps the order of spins that it has within the crystal, and no other was tried.", "r²SCAN can give a metal moments that the real one lacks, so the layer's may be false, and so may the bands that it has with them.", "The shortest contact between the crystal's layers is Te–Te.", "The layer was relaxed with about 14 Å of vacuum between its images, keeping its symmetry, and wasn't tested for distortions or unstable vibrations. Its cell is converged to about 0.3% by its stress, with any steps made between relaxations in fixed cells.", "The space group and the ground state are the bulk crystal's, as are the sizes of the errors in the later notes, though their warnings about the method hold for the layer too.", "The remaining notes are on the crystal's structure and ground state.", "r²SCAN+rVV10 can give a metal moments that are too large, or that the real one lacks, and can choose the wrong order."], "caution": "Some of these results are doubtful; see the notes after them.", "structure": {"free_layer": {"layer_group_in_its_standard_setting": "p2/m11", "cell": {"a": 3.676, "b": 14.271, "gamma": 90.0}, "columns": ["element", "x", "y", "height_Å", "moment_within_its_sphere_μB"], "atoms": [["Sn", 0.0, 0.0, 0.0, 0.0], ["Sn", 0.0, 0.5, 0.0, 0.0], ["V", 0.5, 0.25, 0.0, 1.76], ["V", 0.5, 0.75, 0.0, -1.76], ["Te", 0.5, 0.3986, -1.776, -0.07], ["Te", 0.5, 0.8986, -1.776, 0.07], ["Te", 0.0, 0.168, -1.664, -0.12], ["Te", 0.0, 0.668, -1.664, 0.12], ["Te", 0.0, 0.332, 1.664, -0.12], ["Te", 0.0, 0.832, 1.664, 0.12], ["Te", 0.5, 0.1014, 1.776, -0.07], ["Te", 0.5, 0.6014, 1.776, 0.07]], "relaxed_in": "r²SCAN+rVV10"}, "bulk_crystal": {"cell": {"a": 13.092, "b": 3.78, "c": 7.239, "beta": 100.79}, "sites": [["Sn", "2a", 0, 0, 0], ["V", "2d", 0, 0.5, 0.5], ["Te", "4i", 0.1252, 0, 0.3814], ["Te", "4i", 0.3671, 0, 0.1603]], "relaxed_in": "r²SCAN+rVV10", "starting_structure": "a calculated one from the Alexandria database"}}, "values": {"exfoliation_energy_meV_per_Å2": 19.9, "exfoliation_energy_meV_per_atom": 91, "exfoliation_energy_from_a_better_stacking_meV_per_Å2": 21.1, "layer_band_gap_eV": 0.0, "layer_states_at_fermi_level_per_eV_per_atom": 0.4, "layer_work_function_eV": 5.37, "layer_magnetic_order": "antiferromagnetic", "layer_thickness_between_outermost_nuclei_Å": 3.55, "layer_strain_when_freed_percent": {"least": -2.7, "greatest": -1.4}, "layer_spacing_in_the_crystal_Å": 6.43, "shortest_contact_between_layers_Å": 3.81}, "ground_state": {"method": "r²SCAN+rVV10", "program": "dft", "energy_above_hull_meV_per_atom": 92, "magnetic_order": "antiferromagnetic"}, "notes_on_the_results": {"notes": ["By an estimate from runs of rigid layers, the crystal would gain 1.2 meV/Å² by sliding its layers to another stacking.", "The cell given is the layer's magnetic one, with 2 times the area of its chemical cell."]}, "run_times": {"this_property": ["r²SCAN+rVV10 single point, 11 runs (12 atoms, spin-polarised): from 23 s (60 k-points, cell with vacuum) to 1.8 min (660 k-points) on 16 vCPUs, summing to 15 min.", "r²SCAN+rVV10 relaxation in a fixed cell, 7 runs (12 atoms, 60 k-points, spin-polarised, cell with vacuum): from 27 s to 40 s (both of those: 4 steps) on 16 vCPUs, summing to 4.0 min.", "r²SCAN+rVV10 single point with band energies (12 atoms, 60 k-points, bands at 88 k-points, spin-polarised, cell with vacuum): 62 s on 16 vCPUs (AMD EPYC).", "Together these used 5.3 vCPU-hours."]}}